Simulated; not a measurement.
{"formula": "VB", "space_group": "Cmcm", "property": "surface energy and work function", "of": {"face": "(0 0 1)", "termination": "VB, with VB at 1.48 Å beneath it as cut"}, "method": {"name": "r²SCAN on a slab", "program": "dft", "known_error": "In our r²SCAN tests, work functions were 0.2 eV too low on average and up to 0.7 (37 faces of 16 crystals), and five elements' mean surface energies within 21% of measurement; compounds' are untested."}, "notes": ["The surface stress is rough: in our test on one face of a metal, it went from 0.8 to 1.9 N/m with the mesh and the thickness.", "The cut breaks 41.2 V–V (2.68 to 2.96 Å), 33.0 V–B (2.22 Å) and 8.2 B–B (1.79 Å) bonds per nm², for the two new faces together.", "The slab is bare and stoichiometric. A learned potential (PET-OMat) chose its cut and starting positions, from which r²SCAN relaxed it. A reconstruction may have been missed, and no other thickness was tried."], "values": {"surface_energy_J_per_m2": 4.08, "work_function_eV": 3.99, "tensile_surface_stress_averaged_over_directions_N_per_m": 2.8, "outer_atoms_move_out_from_slab_middle_A": {"V": -0.07, "B": -0.05}}, "structure": {"cell": {"a": 3.031, "b": 8.004, "c": 2.957}, "sites": [["V", "4c", 0, 0.1476, 0.25], ["B", "4c", 0, 0.4373, 0.25]], "relaxed_in": "r²SCAN", "starting_structure": "a measured one from the Crystallography Open Database", "slab": {"atoms": 20, "thickness_A": 14.8, "surface_cell": {"a": 3.03, "b": 4.28, "gamma": 69.3}}}, "ground_state": {"method": "r²SCAN", "program": "dft", "energy_above_hull_meV_per_atom": 0, "magnetic_order": "none"}, "run_times": {"this_property": ["The learned potential PET-OMat, first guess at the structure, which DFT may not use (4 atoms): 10 s on 4 vCPUs (AMD EPYC).", "The learned potential PET-OMat, screening and relaxations of candidate slabs, 4 runs (at most 112 atoms): from 22 s (1 face) to 1.7 min (12 faces) on 16 vCPUs (AMD EPYC), summing to 2.9 min.", "r²SCAN relaxation in a fixed cell, 3 runs (cell with vacuum): from 16 s (16 atoms, 156 k-points, 4 steps) to 42 s (24 atoms, 117 k-points, 5 steps) on 16 vCPUs (AMD EPYC), summing to 97 s.", "r²SCAN single point, 3 runs (cell with vacuum): from 11 s (16 atoms, 342 k-points) to 22 s (24 atoms, 247 k-points) on 16 vCPUs (AMD EPYC), summing to 51 s.", "r²SCAN single point, 3 runs (4 atoms): from 16 s (7,128 k-points) to 29 s (5,681 k-points) on 4 vCPUs, summing to 68 s.", "Together these used 91 vCPU-minutes.", "These runs were for 3 cuts of its faces together."]}}